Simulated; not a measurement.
{"formula": "CsFeF4", "space_group": "Pmma", "property": "band gap and magnetic moments under pressure", "method": {"name": "r²SCAN+U (U = 2.5 eV on Fe), from cells of slightly less and more volume with the shape and atoms relaxed, at 0 K", "program": "dft", "known_error": "In our tests of r²SCAN on nine mostly stiff crystals without moments, the gap's dE/d ln V was on average 1.0 eV from the measured one and its dE/dP 7 meV per GPa, though a soft crystal's error per GPa can be many times that, and those tests say nothing of a magnet's slopes."}, "notes": ["The remaining notes are on the crystal's structure and ground state.", "In our tests on five chlorides and bromides, the gap in r²SCAN with a U was up to 1.5 eV too narrow. We have tested no fluoride, whose gap may be several eV too narrow.", "r²SCAN+U can choose the wrong magnetic order, or give one to a crystal that really has none."], "caution": "Some of these results are doubtful; see the notes after them.", "values": {"gap_slope_with_pressure_meV_per_GPa": -15.0, "gap_slope_with_log_volume_eV": 0.7, "least_direct_gap_slope_with_log_volume_eV": 0.7, "log_moment_slope_with_log_volume": 0.02, "hydrostatic_bulk_modulus_GPa": 46.4}, "structure": {"cell": {"a": 7.799, "b": 3.939, "c": 6.527}, "sites": [["Cs", "2e", 0.25, 0, 0.4619], ["Fe", "2b", 0, 0.5, 0], ["F", "2a", 0, 0, 0], ["F", "2f", 0.25, 0.5, 0.0527], ["F", "4j", 0.0335, 0.5, 0.7148]], "relaxed_in": "r²SCAN+U (U = 2.5 eV on Fe)", "starting_structure": "a calculated one from the Materials Cloud three-dimensional crystals database, as copied in the data set Massive Atomic Diversity"}, "ground_state": {"method": "r²SCAN+U", "program": "dft", "energy_above_hull_meV_per_atom": 0, "band_gap_eV": 3.57, "magnetic_order": "antiferromagnetic"}, "notes_on_the_results": {"notes": ["With 2% less and more volume (steps of 0.02 in ln V), and the shape and atoms relaxed, in the same magnetic order, the pressure changes by +0.98 and −0.87 GPa, which is a bulk modulus of 46.4 GPa. Each 1% of volume changes a by 0.29%, b by 0.18% and c by 0.54%.", "The r²SCAN+U gap changes by −15 meV when squeezed and by +13 meV when stretched, so dE/d ln V is 0.70 eV and dE/dP is −15.0 meV per GPa.", "The least direct gap changes by −15 meV when squeezed and by +14 meV when stretched, so its dE/d ln V is 0.70 eV and its dE/dP is −15.2 meV per GPa.", "The integral of the spin density's size, which is 0.79 μB per atom, changes by −0.03% when squeezed and by +0.03% when stretched, so d ln m/d ln V is 0.02.", "A slope of under 1 eV in the volume is within the method's error, so even its sign is unsure.", "The remaining notes are on the crystal's structure and ground state.", "The crystal's relaxation began in space group Pbcm with 24 atoms in the primitive cell, and ended within 0.03 Å of the higher symmetry of space group Pmma."]}, "run_times": {"this_property": ["r²SCAN+U relaxation in a fixed cell, 6 runs (48 atoms, 75 k-points, spin-polarised): from 27 s (1 step) to 99 s (3 steps) on 16 vCPUs, summing to 6.1 min.", "r²SCAN+U single point, 2 runs (24 atoms, 90 k-points, spin-polarised): 10 to 12 s each on 16 vCPUs (AMD EPYC).", "r²SCAN+U single point with band energies, 3 runs (24 atoms, 90 k-points, bands at 27 k-points, spin-polarised): 15 to 24 s each on 16 vCPUs, summing to 62 s.", "Together these used 2.0 vCPU-hours."]}}